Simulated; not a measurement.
{"formula": "Ba3Sr3Ca", "space_group": "P6_3/m", "property": "Bader charges", "method": {"name": "r²SCAN, with Bader's analysis of the density", "program": "our DFT code", "known_error": "In our tests on over 100 crystals, our DFT code's and VASP's mean charges of an element differed by 0.01 e in the median, and by about 0.3 e at most, in perchlorates, where our DFT code's match a calculation with all the electrons."}, "notes": ["A Bader charge is not an oxidation state: in a salt it's usually smaller, and in an alloy it also counts how the atoms share the space.", "Our own script averages the atoms' charges, and gives any maximum of the density on a bond between two like atoms of a non-metal or metalloid to those atoms."], "caution": "Some of these results are doubtful; see the notes after them.", "structure": {"cell": {"a": 11.593, "c": 7.002}, "sites": [["Ba", "6h", 0.0583, 0.2502, 0.25], ["Sr", "6h", 0.4867, 0.3871, 0.25], ["Ca", "2c", "1/3", "2/3", 0.25]], "relaxed_in": "r²SCAN", "starting_structure": "a calculated one from the Alexandria database"}, "values": {"mean_charges_e": null}, "ground_state": {"method": "r²SCAN", "program": "our DFT code", "energy_above_hull_meV_per_atom": 0, "magnetic_order": "ferromagnetic", "kind_of_order_is_decided_in_this_method": false}, "notes_on_the_results": {"notes": ["A run for this analysis departs from the ground state's: the energy differs by over 25 meV per atom. So one of the two isn't converged, or they are in different states. For that reason its figures, which follow, don't count as the crystal's values.", "Bader charges, in e, as each element's mean: Ba +0.29, Sr +0.15 and Ca −1.34.", "The atoms' regions have mean volumes, in Å³, of: Ba 55.1, Sr 53.3 and Ca 82.3.", "The remaining notes are on the crystal's structure and ground state.", "DFT often gives a metal weak moments that the real one lacks, so this one's may not be real."]}, "run_times": {"this_property": ["Our DFT code, r²SCAN single point with Bader charges, 2 runs (14 atoms, 175 k-points, spin-polarised): 1.8 to 5.0 min each on 16 vCPUs (AMD EPYC)."]}}